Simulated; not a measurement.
{"formula": "Tl2AgUS4", "space_group": "P2/m", "property": "magnetic ordering temperature, exchange couplings and magnons", "method": {"name": "r²SCAN linear response, with a classical Monte Carlo", "program": "The DFT code and UppASD 6.0.2", "known_error": "Our tests had too few crystals with such spins to give its error."}, "notes": ["These values belong to the calculated collinear order, which may well not be the real one, and another order would have others.", "The spins are turned slightly, with all the electrons free to relax, and the energy is mapped on E = −Σ J e·e over pairs of unit vectors, so a positive J favours parallel spins.", "The response is on a k-mesh of 504 points, with 92 empty bands and a smearing of 0.1 eV.", "The Curie–Weiss temperature is much rougher than an ordering temperature, and can have the wrong sign where couplings compete.", "With the same couplings, quantum spins S would have mean-field and Curie–Weiss temperatures (S + 1)/S times as large as these classical ones.", "The remaining notes are on the crystal's structure and ground state.", "A partly filled 5f shell has several states in r²SCAN, and a calculation can end in one that is up to 0.1 eV per atom above the lowest, with another gap and another ranking of the magnetic orders.", "The ground state's moments on uranium are the spins alone, without the orbital moments that spin–orbit coupling brings. The real moments on uranium, and their order, may be quite different, or they may vanish.", "r²SCAN puts the filled 5f levels of uranium too high and the empty ones too low, so the real gap may be much wider than r²SCAN's.", "r²SCAN+rVV10 can choose the wrong magnetic order, or give one to a crystal that really has none."], "caution": "Some of these results are doubtful; see the notes after them.", "structure": {"cell": {"a": 6.39, "b": 4.068, "c": 7.823, "beta": 107.14}, "sites": [["Tl", "1a", 0, 0, 0], ["Tl", "1e", 0.5, 0.5, 0], ["Ag", "1f", 0, 0.5, 0.5], ["U", "1g", 0.5, 0, 0.5], ["S", "2m", 0.2576, 0, 0.7058], ["S", "2n", 0.2743, 0.5, 0.302]], "relaxed_in": "r²SCAN+rVV10", "starting_structure": "a calculated one from the Alexandria database"}, "values": {"curie_temperature_K": null}, "ground_state": {"method": "r²SCAN+rVV10", "program": "dft", "energy_above_hull_meV_per_atom": 18, "magnetic_order": "ferromagnetic", "kind_of_order_is_decided_in_this_method": false}, "notes_on_the_results": {"notes": ["Because of the f moments of U, none of the figures below is given as a value.", "In this calculation it has a gap of only 0.06 eV. That is judged on a k-mesh, between whose points so narrow a gap may close. Its spins are U 1.00 μB, with what they induce around them. Spin–orbit coupling is left out, and the functional describes the f moments of U badly, so what follows may be far from the truth.", "The chief couplings in meV, each with the first atom's number of such neighbours: U–U −1.24 (2 at 4.07 Å), +0.30 (2 at 6.39 Å), +0.11 (4 at 7.58 Å), −0.18 (2 at 7.82 Å), −0.16 (2 at 8.52 Å), −0.45 (4 at 8.82 Å). They are chosen by strength, number and nearness, and the strongest left out is U–U −0.74 (2 at 11.47 Å).", "All of one atom's couplings add up to: U −4.19 meV. The model fades them out between 7 and 14 Å, and each sum is of the faded ones, though the chief couplings are given whole.", "Cooled in UppASD, the model ends in another collinear order, 4.2 meV per spin below this order. In that state the U–U pairs at 4.07 Å that are parallel in this order have a mean cosine of −1.00, and the U–U pairs at 8.82 Å that are parallel in this order have a mean cosine of −1.00.", "In a classical Monte Carlo (UppASD) the cooled state orders at 11 K, against 16 K in mean field. That state isn't the collinear order that was calculated. Couplings from small turns may not hold so far from the calculated order, so they suggest only that turning some spins would lower it. The order's stiffness depends on distant couplings, which fade out of the model between 7 and 14 Å, so the Monte Carlo's figure is rough. The Curie–Weiss temperature is −16 K for these classical spins.", "In our tests this response put near neighbours' couplings up to about 4 meV too far in favour of the order that it started from. With couplings as weak as these, that can decide whether the order is stable, and raise its temperature and its magnons' energies and speeds.", "The remaining notes are on the crystal's structure and ground state.", "The magnetic order is undecided, since the states that were compared may fill their orbitals differently."]}, "run_times": {"this_property": ["r²SCAN single point (8 atoms, 80 k-points, spin-polarised, light settings): 41 s on 4 vCPUs (Intel Xeon).", "r²SCAN single point with exchange couplings (8 atoms, 504 k-points, spin-polarised): 12 min on 16 vCPUs (Intel Xeon).", "UppASD, classical Heisenberg Monte Carlo temperature scan with the model's ground state (1 spin and 29 couplings per cell, supercells of some thousands of spins): 24 s on 16 vCPUs (AMD EPYC).", "Together these used 3.3 vCPU-hours."]}}